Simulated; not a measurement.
{"formula": "SrP15", "space_group": "P-1", "property": "surface energy and work function", "of": {"face": "(1 -1 3)", "termination": "3 P, with half a plane of P at 0.16 Å, 2 P at 2.04 Å, P at 2.14 Å, 3 P at 2.30 Å, half a plane of P at 2.55 Å and Sr at 2.83 Å beneath it as cut"}, "method": {"name": "r²SCAN+rVV10 on a slab", "program": "dft", "known_error": "In our r²SCAN tests, work functions were 0.2 eV too low on average and up to 0.7 (37 faces of 16 crystals), and five elements' mean surface energies within 21% of measurement; compounds' are untested."}, "notes": ["The surface stress is rough: in our test on one face of a metal, it went from 0.8 to 1.9 N/m with the mesh and the thickness.", "Layers, chains or molecules can stay where the learned potential left them, with forces under the limit, so the outer atoms' moves are unsure.", "The cut isn't flat, but goes round some atoms.", "The cut breaks 2.7 Sr–P (3.11 to 3.34 Å) bonds per nm², besides 2.7 Sr–P (3.60 to 3.76 Å) contacts, for the two new faces together.", "The slab is bare and stoichiometric. A learned potential (PET-OMat) chose its cut and starting positions, from which r²SCAN+rVV10 relaxed it, with its middle held. A reconstruction may have been missed, and no other thickness was tried."], "caution": "Some of these results are doubtful; see the notes after them.", "values": {"surface_energy_J_per_m2": 0.27, "work_function_eV": 4.18, "tensile_surface_stress_averaged_over_directions_N_per_m": 0.1, "outer_atoms_move_out_from_slab_middle_A": {"P": {"least": -0.13, "greatest": 0.13}}}, "structure": {"cell": {"a": 6.963, "b": 9.102, "c": 11.438, "alpha": 91.38, "beta": 101.1, "gamma": 106.98}, "sites": [["Sr", "2i", 0.2076, 0.2133, 0.4961], ["P", "2i", 0.0044, 0.3485, 0.9123], ["P", "2i", 0.0325, 0.8923, 0.1502], ["P", "2i", 0.0416, 0.4381, 0.3343], ["P", "2i", 0.0869, 0.7656, 0.7945], ["P", "2i", 0.1257, 0.9017, 0.3437], ["P", "2i", 0.2319, 0.5812, 0.2228], ["P", "2i", 0.2555, 0.4922, 0.6722], ["P", "2i", 0.2696, 0.8766, 0.667], ["P", "2i", 0.3216, 0.983, 0.086], ["P", "2i", 0.3039, 0.4584, 0.87], ["P", "2i", 0.3333, 0.6927, 0.9383], ["P", "2i", 0.366, 0.7934, 0.3471], ["P", "2i", 0.384, 0.23, 0.1303], ["P", "2i", 0.4458, 0.0907, 0.7794], ["P", "2i", 0.4787, 0.7163, 0.6717]], "relaxed_in": "r²SCAN+rVV10", "starting_structure": "a guess, made by putting other elements into another crystal's structure, and relaxing or resizing it with learned potentials", "slab": {"atoms": 128, "thickness_A": 12.1, "surface_cell": {"a": 9.71, "b": 23.19, "gamma": 93.4}}}, "ground_state": {"method": "r²SCAN+rVV10", "program": "dft", "energy_above_hull_meV_per_atom": 38, "magnetic_order": "none"}, "notes_on_the_results": {"notes": ["Relaxing moves P atoms by up to 1.2 Å, so the values are of a face that has rearranged, and may no longer end as it was cut.", "The remaining notes are on the crystal's structure and ground state.", "The ground state's Fermi level lies about 0.7 eV above a gap of about 0.8 eV, with 2 electrons between them for every 32 atoms."]}, "run_times": {"this_property": ["The learned potential PET-OMat, first guess at the structure, which DFT may not use (32 atoms): 14 s on 4 vCPUs (AMD EPYC).", "The learned potential PET-OMat, screening and relaxations of candidate slabs, 5 runs: from 9 s (at most 112 atoms) to 7.1 min (at most 112 atoms, 12 faces) on 16 vCPUs (AMD EPYC), summing to 20 min.", "r²SCAN+rVV10 relaxation in a fixed cell, 4 runs (cell with vacuum): from 37 s (32 atoms, 24 k-points, 6 steps) to 6.4 min (128 atoms, 8 k-points, 12 steps) on 16 vCPUs (AMD EPYC), summing to 12 min.", "r²SCAN+rVV10 single point, 7 runs: from 35 s (32 atoms, 48 k-points, cell with vacuum) to 3.3 min (128 atoms, 18 k-points, cell with vacuum) on 16 vCPUs (AMD EPYC), summing to 10 min.", "Together these used 11 vCPU-hours.", "These runs were for 4 cuts of its faces together."]}}